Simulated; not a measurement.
{"formula": "Y2Ag3BiS6", "space_group": "C2/m", "property": "dielectric response", "method": {"name": "r²SCAN perturbation theory, at 0 K", "program": "dft", "known_error": "In our tests of r²SCAN on salts of Pb or Bi, without spin–orbit coupling, the static permittivity was typically 17% from the measured one and up to 68% (12 crystals), and no electronic permittivity under 10 was compared with a measurement."}, "notes": ["The indices and the reflectance, at normal incidence, hold well below the gap and above the vibrations, and the polarisability is by Clausius and Mossotti's relation. A single permittivity is a mean over directions, and the single index and the reflectance follow from the mean electronic permittivity. The principal indices are listed lowest first, and the birefringence is their spread.", "Tensors have x along a and y in the plane of a and b, and a Born tensor is that of the atom at its site's listed position, with a row for each direction of the field. An element's sites are numbered in the structure's order.", "The listed frequencies are harmonic, at Γ and transverse, with each degenerate set given once. Stability away from Γ wasn't calculated.", "The remaining notes are on the crystal's structure and ground state.", "r²SCAN puts Cu's and Ag's filled d levels too high, so such a compound's gap is typically 0.6 to 1.1 eV too narrow, and can close.", "With spin–orbit coupling a gap in r²SCAN is usually too narrow, so it needn't be nearer the real one than the gap without."], "caution": "Some of these results are doubtful; see the notes after them.", "structure": {"cell": {"a": 17.015, "b": 4.011, "c": 7.764, "beta": 100.13}, "sites": [["Ag", "2a", 0, 0, 0], ["Ag", "4i", 0.3302, 0, 0.6794], ["Y", "4i", 0.3328, 0, 0.1698], ["Bi", "2c", 0, 0, 0.5], ["S", "4i", 0.1672, 0, 0.5866], ["S", "4i", 0.1691, 0, 0.0744], ["S", "4i", 0.4981, 0, 0.2437]], "relaxed_in": "r²SCAN", "starting_structure": "a calculated one from the Alexandria database"}, "values": {"static_permittivity": 36.2, "electronic_permittivity": 8.95, "ionic_permittivity": 27.2, "refractive_index": 2.99, "principal_refractive_indices": [2.834, 3.043, 3.09], "birefringence": 0.256, "reflectance_below_the_gap": 0.249, "electronic_polarisability_Å3_per_formula_unit": 45.2, "static_permittivity_tensor": [[31.2, 0, 7.8], [0, 48.2, 0], [7.8, 0, 29.1]], "electronic_permittivity_tensor": [[8.5, 0, 0.6], [0, 9.55, 0], [0.6, 0, 8.8]], "born_charges_e": [{"site": "Ag1", "mean": 1.69, "tensor": [[1.51, 0, 0.04], [0, 1.57, 0], [-0.04, 0, 1.98]]}, {"site": "Ag2", "mean": 1.52, "tensor": [[1.66, 0, -0.09], [0, 1.51, 0], [-0.01, 0, 1.38]]}, {"site": "Y", "mean": 3.79, "tensor": [[3.31, 0, 0.9], [0, 4.2, 0], [0.82, 0, 3.85]]}, {"site": "Bi", "mean": 5.31, "tensor": [[4.92, 0, 1.07], [0, 6.5, 0], [1.16, 0, 4.51]]}, {"site": "S1", "mean": -2.85, "tensor": [[-3.25, 0, -0.62], [0, -2.79, 0], [-0.49, 0, -2.5]]}, {"site": "S2", "mean": -2.82, "tensor": [[-2.6, 0, -0.66], [0, -3.01, 0], [-0.43, 0, -2.87]]}, {"site": "S3", "mean": -3.13, "tensor": [[-2.34, 0, -0.08], [0, -3.94, 0], [-0.44, 0, -3.12]]}], "infrared_active_frequencies_cm-1": [32, 37, 39, 54, 54, 60, 66, 82, 110, 135, 152, 168, 185, 196, 205, 226, 241, 276], "permittivity_that_each_adds": [0.08, 0.42, 0.39, 4.08, 2.47, 1.81, 2.53, 0.44, 1.26, 4.73, 4.65, 0.75, 1.42, 0.4, 0.61, 1.15, 0.0, 0.02], "other_optical_frequencies_cm-1": [36, 39, 53, 86, 88, 145, 191, 200, 205, 207, 208, 223, 253, 260, 271], "highest_polar_longitudinal_frequency_cm-1": 288}, "ground_state": {"method": "r²SCAN", "program": "dft", "energy_above_hull_meV_per_atom": 29, "magnetic_order": "none"}, "notes_on_the_results": {"notes": ["The k-mesh may be coarse for the vibrations. It wasn't refined further, since a small error in their forces would change the static permittivity by under 4%.", "Of the 27.2 that the ions add to the mean permittivity, 4.73 comes from the vibration at 135 cm⁻¹ (kinetic energy 84% S and 10% Y), 4.65 from that at 152 cm⁻¹ (74% S and 25% Y) and 4.08 from that at 54 cm⁻¹ (39% Y, 29% Ag, 20% S and 11% Bi). The lowest vibration that adds 0.1 or more is at 37 cm⁻¹ (80% Ag and 17% Bi), and adds 0.42. The polar vibrations' mean frequency, weighted by what each adds and taken over inverse squares, is 77 cm⁻¹.", "The lowest optical vibration's kinetic energy is 69% Ag and 21% Bi, and the highest one's 96% S.", "The structure's symmetry forbids piezoelectricity."]}, "run_times": {"this_property": ["r²SCAN DFPT Γ-point phonons, permittivity and Born charges with their ground state (12 atoms, 60 k-points, further k-points of its own for the field's response): 3.8 min on 16 vCPUs (Intel Xeon)."]}}